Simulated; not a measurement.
{"formula": "NiFe2O4", "space_group": "Imma", "property": "relaxed structure and ground state", "method": {"name": "revPBE", "program": "dft", "in_general": "The crystal is relaxed with density functional theory in a plane-wave PAW code, using revPBE, a GGA functional, with spin. DFT starts from a learned potential's guess (PET-MAD or PET-OMat) where that lies near the starting structure, and from the starting structure too where the guess goes far. A few collinear magnetic orders are tried wherever a moment survives, and the relaxation keeps the starting symmetry unless such an order lowers it. All this is at 0 K, for perfectly ordered crystals, without zero-point energy, spin–orbit coupling, a Hubbard U or long-range dispersion forces.", "caveats": ["The ground state's runs didn't search the filling of the open d or f shell, so a state of lower energy, perhaps with a gap, may have been missed.", "The real crystal is a cubic inverse spinel, with Ni and Fe mixed on the octahedral sites. This is an ordered model of it, in Imma, whose a and b axes lie at 45° to the cube's."]}, "values": {"volume_Å3_per_atom": 10.61, "density_g_per_cm3": 5.24, "formation_energy_eV_per_atom": -1.043, "band_gap_eV": 0.0, "magnetic_order": "ferrimagnetic", "net_spin_moment_μB_per_formula_unit": 2.0, "largest_atomic_spin_moment_μB": 3.6}, "structure": {"cell": {"a": 5.949, "b": 5.973, "c": 8.357}, "sites": [["Ni", "4a", 0, 0, 0], ["Fe", "4c", 0.25, 0.25, 0.25], ["Fe", "4e", 0, 0.25, 0.6232], ["O", "8h", 0, 0.0116, 0.2483], ["O", "8i", 0.2407, 0.25, 0.0075]], "relaxed_in": "revPBE", "starting_structure": "a calculated one from the Materials Project", "before_relaxation": {"space_group": "Imma", "cell": {"a": 5.878, "b": 5.881, "c": 8.26}, "sites": [["Ni", "4a", 0, 0, 0], ["Fe", "4c", 0.25, 0.25, 0.25], ["Fe", "4e", 0, 0.25, 0.6225], ["O", "8h", 0, 0.0135, 0.2477], ["O", "8i", 0.2404, 0.25, 0.0084]]}}, "notes_on_the_results": {"notes": ["Relaxed NiFe₂O₄: space group Imma, 14 atoms in the primitive cell, 10.61 Å³ per atom, 5.24 g/cm³", "Neighbours: Ni has 6 O (4 at 2.07 and 2 at 2.08 Å) [NiO₆ octahedron, angles 87 to 93°]. Fe1 has 6 O (2 at 2.03 and 4 at 2.06 Å) [FeO₆ octahedron]. Fe2 has 4 O (2 at 1.89 and 2 at 1.90 Å) [FeO₄ tetrahedron]. O1 has 3 Fe (1 at 1.90 and 2 at 2.06 Å) and 1 Ni at 2.08 Å. O2 has 2 Fe at 1.89 and 2.03 Å and 2 Ni at 2.07 Å. The shortest Ni–Fe distance is 2.97 Å, Fe–Fe 2.97 Å and Ni–Ni 2.99 Å.", "Formation energy: −1.043 eV per atom, from ferromagnetic fcc Ni (space group Fm-3m), ferromagnetic bcc Fe (space group Im-3m) and O₂ molecules.", "Magnetism: ferrimagnetic, with a net moment of 2.00 μB per formula unit (μ₀M = 0.313 T). Spins are parallel out to 2.99 Å, and opposed in all of the Fe1–Fe2 pairs at 3.46 Å and in all of the Fe2–Ni pairs at 3.48 Å. The moments within atomic spheres, whose radii are about 0.4 of each atom's shortest bond and so grow with it, are Ni 1.42, Fe1 3.60, Fe2 −3.26, O1 0.11, O2 0.07 μB.", "This is the lowest state found from 32 collinear starts. On one structure close to the final one, rougher runs with fewer k-points give the states these energies in meV per Ni or Fe atom, by the share of pairs that are opposed: this order (none of Fe1–Ni at 2.97 Å and all of Fe1–Fe2 at 3.46 Å), −416; all of Fe1–Ni at 2.97 Å and all of Fe1–Fe2 at 3.46 Å, −283; half of Fe1–Ni at 2.97 Å and none of Fe1–Fe2 at 3.46 Å, −273; Fe opposed to Ni (all of Fe1–Ni at 2.97 Å and none of Fe1–Fe2 at 3.46 Å), −153; parallel, 0. With each relaxed and with the full k-points, this state lies 162 meV per Ni or Fe atom below the state that parallel spins led to. The list leaves out further states, from −240 up.", "Band gap (revPBE): none, as the valence and conduction bands overlap, by at least 0.03 eV. The density of states at the Fermi level, averaged over about 0.1 eV, is 0.04 per eV per atom. Its spin polarisation is 4%, in favour of the minority spin. It is on the verge of being a half-metal, and isn't counted as one: the minority spin has a gap of 0.18 eV, with the Fermi level within 0.05 eV of its upper edge."]}, "run_times": {"this_calculation": ["revPBE single point, 33 runs: from 6 s (14 atoms, 5×5×5 k-mesh, light settings) to 5.3 min (14 atoms, 5×5×5 k-mesh, spin-polarised, light settings) on 4 vCPUs, summing to 29 min.", "revPBE single point, 10 runs (spin-polarised): from 17 s (14 atoms, 5×5×5 k-mesh, light settings) to 5.6 min (14 atoms, 576 k-points) on 16 vCPUs, summing to 15 min.", "revPBE relaxation, 7 runs (spin-polarised): from 98 s to 12 min (both of those: 14 atoms, 300 k-points, 9 steps) on 16 vCPUs, summing to 30 min.", "revPBE single point, with its SCF unconverged (28 atoms, 64 k-points, spin-polarised, light settings): 3.9 min on 4 vCPUs (Intel Xeon).", "revPBE single point with band energies, 5 runs (14 atoms, 576 k-points, spin-polarised): from 20 s (bands at 4 k-points) to 73 s (bands at 244 k-points) on 16 vCPUs, summing to 3.2 min.", "Together these used 15 vCPU-hours."]}}